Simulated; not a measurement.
{"formula": "Y3AgSnS7", "space_group": "P6_3", "property": "spin–orbit splittings at the band edges", "method": {"name": "r²SCAN with spin–orbit coupling", "program": "dft", "known_error": "In our tests on 11 semiconductors with no atom heavier than tellurium, r²SCAN's split-off energies were typically 5% under the measured ones (in Carrier and Wei, arXiv:cond-mat/0403409), while its gaps are usually too narrow, and its spin splittings have had only one test against measurement (Sakano et al., arXiv:1205.3005)."}, "notes": ["The bands, and so the gap, were made self-consistent with spin–orbit coupling, with no atom moved.", "Coordinates of k are in the reciprocal axes of the conventional cell.", "The remaining notes are on the crystal's structure and ground state.", "r²SCAN puts Cu's and Ag's filled d levels too high, so such a compound's gap is typically 0.6 to 1.1 eV too narrow, and can close."], "values": {"r²SCAN_gap_without_the_coupling_eV": 1.91, "r²SCAN_gap_with_the_coupling_eV": 1.91, "valence_top_at": "M", "conduction_bottom_at": "near k = (0, 0, 0.35)", "valence_spin_splitting_meV": 0, "valence_spin_splitting_coefficient_α_eV_Å": "under 0.05", "conduction_spin_splitting_meV": 1}, "structure": {"cell": {"a": 9.785, "c": 6.264}, "sites": [["Ag", "2a", 0, 0, 0], ["Y", "6c", 0.1535, 0.3628, 0.2445], ["Sn", "2b", "1/3", "2/3", 0.806], ["S", "2b", "1/3", "2/3", 0.4247], ["S", "6c", 0.0847, 0.5626, -0.0108], ["S", "6c", 0.1223, 0.2717, 0.661]], "relaxed_in": "r²SCAN", "starting_structure": "a guess, made by putting other elements into another crystal's structure, and relaxing or resizing it with learned potentials"}, "ground_state": {"method": "r²SCAN", "program": "dft", "energy_above_hull_meV_per_atom": 41, "magnetic_order": "none"}, "notes_on_the_results": {"notes": ["Without the coupling, neither edge is a threefold level that lies clear of the other bands, so no split-off energy is given.", "Spins at the valence edge: the band's two branches lie within 1 meV of each other. Near M they have no splitting that is linear in k, or one with a coefficient under 0.05 eV Å. The fit gives about 0.024, which is too small to be resolved here.", "Spins at the conduction edge: the band's two branches lie 1.3 meV apart. The edge lies 0.146 Å⁻¹ from A, where time reversal makes them meet, and 229 meV lower than the band there. That is more than the splitting, so the edge has been moved by something else, and no linear coefficient describes it."]}, "run_times": {"this_property": ["r²SCAN+SOC single point with band energies (24 atoms, 36 k-points, with a search for the band edges over many further k-points): 81 s on 16 vCPUs (AMD EPYC)."]}}